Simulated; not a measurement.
{"formula": "V4GaC2As", "space_group": "P-6m2", "property": "relaxed structure and formation energy", "method": {"name": "r²SCAN", "program": "dft", "known_error": "On alloys and other crystals with few anions or none in our tests, it missed measured formation enthalpies by 0.05 eV per atom and volumes by 1.5% on average. Its competing phases and elements may have used any of our builds. Put on one zero, their energies agreed within 0.13 meV per atom in nine of ten, but about one magnetic run in fifty ended in another state."}, "notes": ["A learned potential took the relaxation's first steps, and DFT finished it. No distortion of lower symmetry was looked for, except any that an order of spins or orbitals brings, so the crystal may be unstable against one.", "The hull is built from a list of measured and predicted phases of these elements, in the same method. Most of those were relaxed by a learned potential and then loosely by DFT, which in a few left the potential's cell as it was.", "In our tests the cohesive energies of 22 transition metals missed by 0.4 eV per atom on average, and a compound carries its elements' errors in proportion.", "The states at the Fermi level are averaged over about 0.1 eV.", "A label such as V1 counts that element's sites, in the structure's order.", "Our list of phases has no other structure of this formula, so none was compared."], "values": {"formation_energy_eV_per_atom": -0.589, "energy_above_hull_meV_per_atom": 32, "cohesive_energy_eV_per_atom": 5.54, "band_gap_eV": 0.0, "states_at_fermi_level_per_eV_per_atom": 0.52, "unenhanced_sommerfeld_coefficient_mJ_per_K2_per_mol_of_atoms": 1.22, "density_g_per_cm3": 6.55, "volume_Å3_per_atom": 11.8, "magnetic_order": "none", "dimensions_of_bonding": 3, "is_polar": false, "nearest_neighbours_Å": {"V–C": 2.02, "V–As": 2.51, "V–Ga": 2.7}, "neighbours": {"V1": "3 C at 2.06 Å, 3 As at 2.51 Å and 9 V (3 at 2.75 and 6 at 3.01 Å) [VC₃As₃ octahedron, angles 74 to 95°]", "V2": "3 C at 2.02 Å, 3 Ga at 2.70 Å and 9 V (3 at 2.75 and 6 at 3.01 Å)", "Ga": "6 V at 2.70 Å and 6 Ga at 3.01 Å [anticuboctahedron]", "C": "6 V (3 at 2.02 and 3 at 2.06 Å)", "As": "6 V at 2.51 Å"}, "lowest_mixture_of_other_formulas": [{"formula": "V2GaC", "space_group": "P6_3/mmc", "share_of_atoms": 0.444, "formation_energy_eV_per_atom": -0.586, "structure_is_from": "the Materials Project"}, {"formula": "V6C5", "space_group": "P3_112", "share_of_atoms": 0.306, "formation_energy_eV_per_atom": -0.662, "structure_is_from": "the Materials Project"}, {"formula": "VAs", "space_group": "Cmcm", "share_of_atoms": 0.222, "formation_energy_eV_per_atom": -0.658, "structure_is_from": "the Materials Project"}, {"formula": "GaAs", "space_group": "F-43m", "share_of_atoms": 0.028, "formation_energy_eV_per_atom": -0.454, "structure_is_from": "the Materials Project"}], "energy_above_that_mixture_meV_per_atom": 32}, "structure": {"cell": {"a": 3.014, "c": 11.996}, "sites": [["V", "2g", 0, 0, 0.3494], ["V", "2h", "1/3", "2/3", 0.1716], ["Ga", "1a", 0, 0, 0], ["C", "2i", "2/3", "1/3", 0.2578], ["As", "1d", "1/3", "2/3", 0.5]], "relaxed_in": "r²SCAN", "before_relaxation": {"source": "a calculated one from the Open Quantum Materials Database", "space_group": "P-6m2", "cell": {"a": 3.016, "c": 12.1}, "sites": [["V", "2g", 0, 0, 0.348], ["V", "2h", "1/3", "2/3", 0.1714], ["Ga", "1a", 0, 0, 0], ["C", "2i", "2/3", "1/3", 0.2575], ["As", "1d", "1/3", "2/3", 0.5]]}}, "notes_on_the_results": {"notes": ["Through its 3 C and 3 As, V1 shares a face with 1 V, edges with 9 V, and corners with 9 V (V–C/As–V 139 to 178°). Through its 3 C, V2 shares edges with 3 V, and corners with 9 V (V–C–V 96 to 178°). That count leaves out Ga.", "The formation energy is relative to bcc V, α-Ga, graphite and black As (not its usual form).", "No lower state came from starting with parallel or opposed spins."]}, "run_times": {"relaxation_and_ground_state": ["The learned potential PET-OMat, first guess at the structure, which DFT may not use (8 atoms): 7 s on 4 vCPUs (AMD EPYC).", "r²SCAN single point, 10 runs (8 atoms): from 8 s (576 k-points, light settings) to 20 s (432 k-points, spin-polarised, light settings) on 4 vCPUs (AMD EPYC), summing to 2.3 min.", "r²SCAN single point, 2 runs (16 atoms, spin-polarised, light settings): 10 s (216 k-points) and 15 s (288 k-points) on 16 vCPUs (AMD EPYC).", "r²SCAN relaxation (8 atoms, 576 k-points, 5 steps): 21 s on 4 vCPUs (AMD EPYC).", "r²SCAN single point with band energies (8 atoms, 676 k-points, bands at 216 k-points): 20 s on 4 vCPUs (AMD EPYC).", "Together these used 19 vCPU-minutes."]}}